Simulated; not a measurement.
{"formula": "RhTe2", "space_group": "P-3m1", "property": "thermal expansion", "method": {"name": "the quasi-harmonic approximation to first order (Grüneisen's relation), by finite displacements in r²SCAN+rVV10", "program": "The DFT code for the forces and stresses, with our own scripts for the phonons and their sums", "known_error": "In our test of r²SCAN+rVV10 on four simple layered crystals, none of them a halide, a metal or a magnet, the mean coefficient was up to 15% from the measured one, and an axis's up to a third."}, "notes": ["The phonons are frozen waves at the 8 distinct wavevectors of a superlattice 13.6 Å across, in supercells of up to 18 atoms, with the crystal pulled and pushed by up to 0.8%. The modes that bend and part the layers lie in a small part of the zone, so our own scripts interpolate the force constants to a dense mesh, leaving out the long-range field of any polar mode.", "The modes and the stiffness are kept as at 0 K, so above 300 K a real crystal's coefficient usually rises further than these do.", "The full quasi-harmonic approximation, which lets the crystal soften as it swells, is no surer than the first order. Here the full approximation takes each frequency as a straight line in the strain. In our test on seven cubic crystals, a fifth to a third of its rise over the first-order value came from that simplification.", "The listed modes are at the volume of 0 K, and their Grüneisen parameters are for pressure from all sides. A single mode's is less sure than a group's, above all at a low frequency.", "In a metal the axes are much less sure than their mean.", "Left out are defects, melting and other changes of phase, and any anharmonicity beyond the modes' shift with strain.", "A mean coefficient is over the directions, and at one temperature unless a range is named. The bulk moduli are Reuss's bound. Those at 0 and 300 K are the static lattice's at those temperatures' volumes, so they have only the softening that comes from swelling. The modes are grouped by frequency, and their Grüneisen parameters are weighted by heat capacity. Those, the thermal pressures and any compliances are at the volume of 0 K with zero-point motion, and the mean coefficient is the thermal pressure over three times the modulus there.", "Wavevectors q are in the reciprocal axes of the conventional cell.", "The values leave out spin–orbit coupling.", "The remaining notes are on the crystal's structure and ground state.", "A real form can lie above another if it is made at high pressure or temperature. DFT can also misrank two forms, as r²SCAN puts rutile above anatase, and hcp Co above bcc."], "caution": "Some of these results are doubtful; see the notes after them.", "values": {"mean_linear_expansion_at_300_K_1e-6_per_K": 12.8, "expansion_by_axis_at_300_K_1e-6_per_K": {"a": 7.4, "b": 7.4, "c": 24}, "thermal_pressure_by_axis_at_300_K_MPa_per_K": {"a": 2.1, "b": 2.1, "c": 1.9}, "compliances_at_0_K_per_TPa": {"S11 + S12": 7.37, "S13": -4.27, "S33": 21.4}, "mean_linear_expansion_by_temperature_1e-6_per_K": {"100 K": 10.4, "200 K": 12.3, "300 K": 12.8, "400 K": 13.0, "500 K": 13.1, "700 K": 13.3, "1000 K": null, "1300 K": null}, "mean_linear_expansion_from_300_to_1000_K_1e-6_per_K": null, "fully_quasi_harmonic_expansion_at_300_K_1e-6_per_K": 14.6, "electrons_part_of_expansion_1e-6_per_K": 0.1, "mean_gruneisen_parameter_at_300_K": 1.2, "mean_frequency_by_third_of_the_modes_cm-1": {"lowest": 69, "middle": 131, "highest": 182}, "gruneisen_parameter_by_third_of_the_modes": {"lowest": 1.7, "middle": 0.8, "highest": 1.1}, "part_of_mean_expansion_by_third_of_the_modes_1e-6_per_K": {"lowest": 6.3, "middle": 2.8, "highest": 3.7}, "thermal_pressure_at_300_K_MPa_per_K": 2.0, "zero_point_swelling_percent_of_volume": 0.31, "volume_at_300_K_Å3_per_atom": 24.29, "density_at_300_K_g_per_cm3": 8.16, "static_bulk_modulus_GPa": 54, "bulk_modulus_at_0_K_GPa": 52, "bulk_modulus_at_300_K_GPa": 48, "heat_capacity_at_constant_pressure_at_300_K_J_per_K_mol_atoms": 24.8, "specific_heat_at_300_K_J_per_g_K": 0.208, "electrons_part_of_heat_capacity_J_per_K_mol_atoms": 0.4, "calculated_wavevectors": [{"at": "Γ", "modes_as_cm-1_and_gruneisen_parameter": [[113, 0.6], [113, 0.6], [147, 1.4], [176, 1.03], [194, 1.16], [194, 1.16]]}, {"at": "q = (0, 0, 1/3)", "modes_as_cm-1_and_gruneisen_parameter": [[26, 6.7], [26, 6.7], [48, 5.6], [117, 0.6], [117, 0.6], [139, 0.9], [186, 1.01], [186, 1.01], [187, 0.48]]}, {"at": "M", "modes_as_cm-1_and_gruneisen_parameter": [[78, 1.4], [82, 2.0], [105, 0.1], [117, 1.1], [121, 0.5], [149, 0.7], [177, 1.14], [182, 1.15], [197, 0.88]]}, {"at": "q = (1/2, 0, 1/3)", "modes_as_cm-1_and_gruneisen_parameter": [[66, 0.0], [68, 1.0], [112, 0.5], [116, 0.7], [121, 1.2], [152, 0.9], [174, 1.1], [190, 1.14], [191, 0.94]]}, {"at": "q = (1/6, 1/6, 0)", "modes_as_cm-1_and_gruneisen_parameter": [[42, 1.4], [64, 2.4], [83, 2.1], [125, 0.9], [129, 0.5], [145, 0.9], [165, 1.4], [184, 0.94], [188, 1.12]]}, {"at": "q = (1/6, 1/6, 1/3)", "modes_as_cm-1_and_gruneisen_parameter": [[51, 2.8], [64, 1.2], [69, 1.7], [118, 0.5], [132, 0.9], [141, 0.8], [170, 1.03], [186, 1.12], [191, 0.98]]}, {"at": "K", "modes_as_cm-1_and_gruneisen_parameter": [[78, 0.5], [78, 0.5], [96, 0.9], [128, 1.1], [128, 1.1], [148, 0.9], [170, 0.96], [191, 1.21], [191, 1.21]]}, {"at": "q = (1/3, 1/3, 1/3)", "modes_as_cm-1_and_gruneisen_parameter": [[85, 1.3], [90, 1.2], [90, 1.2], [125, 0.8], [125, 0.8], [147, 0.6], [173, 1.02], [180, 1.24], [180, 1.24]]}]}, "measured": ["Measured: density 8.26 g/cm³ (X-ray density).", "Measured on Te2Rh (Pa-3): volume 22.27 Å³/atom (diffraction)."], "structure": {"cell": {"a": 3.922, "c": 5.405}, "sites": [["Rh", "1a", 0, 0, 0], ["Te", "2d", "1/3", "2/3", 0.254]], "relaxed_in": "r²SCAN+rVV10", "starting_structure": "a calculated one from the Materials Project"}, "ground_state": {"method": "r²SCAN+rVV10", "program": "dft", "energy_above_hull_meV_per_atom": 38, "magnetic_order": "none"}, "notes_on_the_results": {"notes": ["As a check, a set that samples the zone more coarsely (the 6 distinct wavevectors of a superlattice 10.8 Å across, in supercells of up to 18 atoms) gives a mean coefficient of 12.3 × 10⁻⁶/K and a mean Grüneisen parameter of 1.15, both at 300 K. Along an axis the two sets' coefficients differ by up to 0.7 × 10⁻⁶/K.", "By 1000 K its length along an axis has changed by over 1.7%, beyond which this first-order theory isn't trusted. At face value, and if the crystal stays solid, its mean coefficients in 10⁻⁶/K are 13.4 at 1000 K, 13.6 at 1300 K and an average of 13.2 from 300 to 1000 K, none of which is counted as a result.", "In the coarser set of wavevectors, the Grüneisen parameters of the groups of modes differ by up to 0.10, and their mean frequencies by up to 1%.", "Modes with a negative Grüneisen parameter cancel under 1% of what the rest adds to the mean coefficient. In the coarser set that share is 0%.", "In DFT the crystal has no imaginary mode at the wavevectors that were calculated for these numbers, at the volume that it has at rest. The electrons are smeared by 0.25 eV, which can hide an instability that comes from states near the Fermi level. The crystal is stable throughout the zone in the learned potentials PET-OMAD, PET-MAD and PET-OMat, on structures that the potentials relaxed and DFT didn't.", "A separate calculation of its harmonic spectrum, by frozen waves, found no imaginary mode at its own wavevectors.", "The remaining notes are on the crystal's structure and ground state.", "The crystal lies 38 meV per atom above another structure of this formula, one built by analogy with a form of IrTe₂, in space group C2/m."]}, "run_times": {"this_property": ["The learned potential PET-OMAD, relaxation, and quasi-harmonic phonons in supercells (3-atom unit cell): 63 s on 4 vCPUs (Intel Xeon).", "The learned potential PET-MAD, relaxation, and quasi-harmonic phonons in supercells (3-atom unit cell): 74 s on 4 vCPUs (Intel Xeon).", "The learned potential PET-OMat, relaxation, and quasi-harmonic phonons in supercells (3-atom unit cell): 53 s on 4 vCPUs (Intel Xeon).", "r²SCAN+rVV10 single point, 52 runs: from 20 s (3 atoms, 432 k-points) to 48 s (6 atoms, 243 k-points) on 4 vCPUs (Intel Xeon), summing to 26 min.", "r²SCAN+rVV10 single point, 124 runs: from 5 s (9 atoms, 144 k-points) to 77 s (18 atoms, 64 k-points) on 16 vCPUs, summing to 52 min.", "Together these used 16 vCPU-hours."]}}